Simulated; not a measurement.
{"property": "adsorption energy", "adsorbate": "iPrOH", "adsorbate_name": "isopropanol", "adsorbate_formula": "C3H8O", "surface": "TiN(111), with a full layer of NH in the places of the next N", "series": ["Adsorption of water and the alcohols, ROH, on TiN(111), with a full layer of NH in the places of the next N, changing the group R", "Adsorption of iPrOH on NHx-ended nitrides, changing the nitride", "Adsorption of iPrOH on TiN(111), changing how the surface is ended"], "definition": "The energy of the slab with one adsorbate, less those of the relaxed clean slab and the free adsorbate, so that a negative one means binding. It has no zero-point, thermal or spin–orbit term.", "method": "Plane-wave PAW DFT, with a dipole correction and Gaussian smearing of 0.2 eV, extrapolated to none. r²SCAN+rVV10 relaxed the slabs at a cutoff of 570 eV with a shifted 2×2 mesh, and their energies are single points with a shifted 3×3 mesh. rev-vdW-DF2 and vdW-DF2 each relaxed the lowest structure and its references again, with no search of its own (so a looser form may be lower in it) and with the slab scaled to its own lattice, at 510 eV (570 for vdW-DF2). The free adsorbate is in a box, at Γ with 0.01 eV of smearing, relaxed from a conformer that the learned potential OrbMol chose. The DFT code's cutoffs are the middle of a smooth edge, and its single points have its search for lower electronic states. The slab's runs have no spin.", "slab": "The slab was cut from the bulk crystal, with 7 atomic layers, of which 4 are Ti. The lowest 3 are held at the bulk's places. A held layer of O covers its back. Its cell has 48 Ti, 48 N, 12 H and 12 O, and one adsorbate on one side, which is 1.08 per nm².", "search": "The learned potential PET-MAD with D3 and another learned potential proposed poses from 240 starts and 48 further moves. DFT took a few steps in 10 trials, and went on to relax 4. The search was for the whole molecule, and didn't look for its reactions, whose products may lie much lower. Starts were put in contact, so a barrier may lie between the gas and a structure here.", "known_errors": "This sort of face wasn't checked against measurements. On others r²SCAN+rVV10 mostly bound small adsorbates too strongly, with mean errors of 23% for atoms, radicals and CO on bare metals, 31% for other molecules there and 41% on bare conducting compounds. Against the RPA on its own structures, on Cu, Ru, Mo and TiN, r²SCAN+rVV10 bound molecules more strongly by 0.42 eV on average (44%, in 38 cases), and atoms and radicals by 0.45 eV (12%, in 17). rev-vdW-DF2 did so by 21% and 13%. In 70 random cases, two searches that were at least as thorough as this one differed by over 0.05 eV in five (by up to 1.2 eV, or about 50%), and in a sixth only one of them found a minimum with the molecule whole. So a lower structure is missed in a few per cent or more. In 25 cases, 1.3 to 2 times the area moved the energy by 0.02 eV on average (1%), and 0.19 at most. On ten metallic faces two more held layers moved CO's and O's energies by 0.06 eV on average (2%), and by 0.13 at most.", "notes": ["The full, ordered layer is an idealised ending."], "adsorption_energy_eV": {"r²SCAN+rVV10": -0.53, "rev-vdW-DF2": -0.44, "vdW-DF2": -0.4}, "agreement": "The 3 functionals agree on the sign. They span 0.13 eV, or 25% of r²SCAN+rVV10's value.", "log10_of_the_desorption_rate_per_s": {"about": "Only an estimate, which takes the binding energy for the barrier. Its prefactor of 1e16 per second is assumed, and could be off by two or three powers of ten. Each 0.1 eV of error in the energy is about another, and r²SCAN+rVV10 mostly binds too strongly, so the true rate is probably higher, and may lie outside the range. A reaction may come first.", "150 °C": {"r²SCAN+rVV10": 10, "range_over_the_functionals": [10, 11]}, "300 °C": {"r²SCAN+rVV10": 11, "range_over_the_functionals": [11, 12]}}, "in_r²SCAN+rVV10": {"geometry": {"about": "A bond here is a distance within 0.4 Å of the sum of two covalent radii, or 0.3 Å with H.", "binding": "No atom of it is within bonding distance of the surface. It donates 1 hydrogen bond.", "hydrogen_bonds_ang": [{"adsorbate O–H···N": 2.33}], "height_of_its_lowest_O_over_the_outermost_N_ang": 2.63, "its_most_changed_bonds_free_and_adsorbed_ang": {"O–H": [[0.961, 0.972]], "C–C": [[1.513, 1.523], [1.519, 1.523]]}, "largest_move_in_the_slab_but_for_H_ang": {"Ti": 0.04}, "shortest_distance_to_its_periodic_images_ang": 6.7}, "parts_of_the_energy_eV": {"straining_the_slab": 0.06, "straining_the_adsorbate": 0.01, "joining_the_two_in_those_shapes": -0.6}, "rVV10's_term_within_the_whole_eV": -0.29, "bader_charges_e": {"net_on_the_adsorbate's_atoms": -0.02, "at_its_closest_bonds_before_and_after": {"adsorbate H (which had bonds to 1 O)": [0.55, 0.58], "surface N (which had bonds to 1 H and 3 Ti)": [-1.45, -1.47]}}, "dipole_of_the_free_adsorbate_debye": 1.6, "work_function_clean_and_covered_eV": [2.49, 2.7], "d_band_centre_of_the_clean_site_from_the_fermi_level_eV": {"Ti": 1.08}, "other_relaxed_structures": [{"binding": "No atom of it is within bonding distance of the surface. It donates 1 hydrogen bond and accepts 1 hydrogen bond.", "energy_from_the_same_zero_eV": -0.51}], "structure": {"about": "In Å, from the slab's nearest atom, with z along the outward normal.", "cell_ang": [[10.347, 0.0, 0.0], [-5.174, 8.961, 0.0], [0.0, 0.0, 31.0]], "adsorbate": ["C 2.01 -2.49 2.39", "C 1.33 -1.13 2.54", "C -0.18 -1.23 2.38", "O 1.89 -0.17 1.64", "H 1.79 -2.91 1.41", "H 3.09 -2.39 2.49", "H 1.66 -3.19 3.15", "H 1.56 -0.73 3.53", "H -0.64 -0.25 2.47", "H -0.43 -1.64 1.40", "H -0.61 -1.89 3.14", "H 1.72 -0.47 0.73"], "nearest_atoms_of_the_slab": ["H 0.00 0.00 0.00", "H 2.99 -1.73 0.00", "H 0.13 -3.23 0.02", "H 2.77 1.35 0.02", "N 0.18 -0.15 -0.99", "N 2.78 -1.65 -0.99", "H -2.45 -1.65 0.02", "H 2.79 -4.67 0.02", "N 2.77 1.34 -0.99", "N 0.18 -3.15 -0.98", "Ti 1.05 -1.64 -2.02", "N -2.41 -1.65 -0.99", "N 2.77 -4.64 -0.99", "Ti 1.05 1.34 -2.07", "Ti 3.63 -0.14 -2.07", "H -2.43 1.32 0.02", "H 5.35 -3.17 0.02", "H 0.20 2.80 0.03", "H 5.32 -0.15 0.03", "H -2.42 -4.66 0.03", "H 0.17 -6.16 0.03"]}}, "as_the_other_functionals_relaxed_it": {"rev-vdW-DF2": {"lattice_longer_by_percent": 0.1, "distance_from_its_H_to_Ti_ang": 3.11}, "vdW-DF2": {"lattice_longer_by_percent": 2.5, "binding": "No atom of it is within bonding distance of the surface, and it has no ordinary hydrogen bond.", "distance_from_its_H_to_H_ang": 2.02}}, "orbital_levels_from_the_vacuum_eV": {"about": "An empty level within 1.2 eV of the vacuum is left out.", "r²SCAN+rVV10": {"free_adsorbate": {"highest_filled": -6.49}}}, "runs_below": "They are those on the slab with its adsorbate, and any that ran out of memory. The references' had like inputs, and are left out with their warnings. The first steps were stopped after six on purpose, which the DFT code can call a failure.", "run_times": ["relaxations with a learned potential, and not DFT (132 atoms): 19 s on one shared H100.", "search for poses with the learned potential PET-MAD-S 1.6.0 and D3 (132 atoms): 1,502 s on 16 vCPUs (AMD EPYC).", "r²SCAN+rVV10 first steps from several poses in the DFT code, 3 runs (132 atoms): 686 to 1,273 s each on 8 vCPUs (AMD EPYC).", "r²SCAN+rVV10 relaxation, 2 runs (132 atoms): 121 to 132 s each on 8 vCPUs (AMD EPYC).", "run in the DFT code that needed more memory, 2 runs: 398 to 743 s each on 8 vCPUs (AMD EPYC).", "r²SCAN+rVV10 single point (132 atoms): 501 s on 16 vCPUs (AMD EPYC).", "r²SCAN+rVV10 single point, 3 runs (132 atoms): 584 to 695 s each on 8 vCPUs (AMD EPYC).", "rev-vdW-DF2 relaxation (132 atoms): 338 s on 8 vCPUs (AMD EPYC).", "rev-vdW-DF2 single point (132 atoms): 150 s on 8 vCPUs (AMD EPYC).", "vdW-DF2 relaxation (132 atoms): 296 s on 8 vCPUs (AMD EPYC).", "vdW-DF2 single point (132 atoms): 114 s on 16 vCPUs (AMD EPYC)."]}